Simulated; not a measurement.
{"formula": "FeSe2", "space_group": "Pnnm", "property": "relaxed structure and ground state", "method": {"name": "vdW-DF2", "program": "VASP 6.6.1", "in_general": "The crystal is relaxed with density functional theory in VASP, a plane-wave PAW code, using vdW-DF2, a nonlocal van der Waals functional, with spin. DFT starts from a learned potential's guess (PET-MAD or PET-OMat) where that lies near the starting structure, and from the starting structure too where the guess goes far. A few collinear magnetic orders are tried wherever a moment survives, and the relaxation keeps the starting symmetry unless such an order lowers it. All this is at 0 K, for perfectly ordered crystals, without zero-point energy, spin–orbit coupling or a Hubbard U. VASP gives the energies, forces and stresses, and our own optimiser moves the atoms and the cell, with the stress corrected for the finite cutoff."}, "structure": {"cell": {"a": 5.021, "b": 6.019, "c": 3.729}, "sites": [["Fe", "2a", 0, 0, 0], ["Se", "4g", 0.2174, 0.3676, 0]], "relaxed_in": "vdW-DF2", "starting_structure": "a measured one from the Crystallography Open Database", "before_relaxation": {"space_group": "Pnnm", "cell": {"a": 4.788, "b": 5.778, "c": 3.582}, "sites": [["Fe", "2a", 0, 0, 0], ["Se", "4g", 0.2148, 0.3692, 0]]}}, "values": {"volume_Å3_per_atom": 18.78, "density_g_per_cm3": 6.3, "formation_energy_eV_per_atom": -0.242, "band_gap_eV": 0.31, "least_direct_gap_eV": 0.71, "magnetic_order": "none"}, "measured": ["Measured at 198 K: a = 4.788 Å, b = 5.778 Å and c = 3.582 Å (Lavina et al., Crystals, 2018; COD 9017436). The relaxed volume is 13.7% larger. In the measured cell, the relaxed fractional coordinates put every atom within 0.02 Å of its measured place."], "notes_on_the_results": {"notes": ["Relaxed FeSe₂: space group Pnnm, 6 atoms in the primitive cell, 18.78 Å³ per atom, 6.30 g/cm³", "Neighbours: Fe has 6 Se at 2.47 Å [FeSe₆ octahedron, angles 82 to 98°]. Se has 3 Fe at 2.47 Å and 1 Se at 2.70 Å. The shortest Fe–Fe distance is 3.73 Å.", "Formation energy: −0.242 eV per atom, from ferromagnetic bcc Fe (space group Im-3m) and trigonal Se (space group P3_121).", "Magnetism: no moments. No lower state came from starting with parallel or opposed spins.", "Band gap (vdW-DF2): 0.31 eV, indirect, from a point near k = (0.37, 0, 0) to the zone-boundary point k = (0, 0.5, 0.5). The least direct gap is 0.71 eV, at a point near k = (0.02, 0.44, 0.36). Here k is in the reciprocal axes of the conventional cell."]}, "run_times": {"this_calculation": ["VASP, vdW-DF2 single point, 13 runs: from 23 s (6 atoms, 72 k-points, light settings) to 4.6 min (12 atoms, 90 k-points, spin-polarised, light settings) on 16 vCPUs, summing to 23 min.", "The learned potential PET-OMat, finite-difference Hessian to precondition DFT's relaxation (6 atoms): 9 s on 4 vCPUs (AMD EPYC).", "VASP, vdW-DF2 relaxation (6 atoms, 90 k-points, 4 steps): 80 s on 16 vCPUs (Intel Xeon).", "VASP, vdW-DF2 single point with band energies (6 atoms, 200 k-points, bands at 264 k-points): 81 s on 16 vCPUs (Intel Xeon).", "Together these used 6.8 vCPU-hours."]}}